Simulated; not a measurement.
{"formula": "TlPdF3", "space_group": "Pm-3m", "property": "lattice thermal conductivity", "of": {"temperature_K": 300}, "method": {"name": "the phonons' Boltzmann equation with three-phonon, four-phonon and isotope scattering but none by spins, and wave-like tunnelling between branches, on forces from r²SCAN", "program": "The DFT code, phono3py 4.13 and FourPhonon 1.3, with our own scripts for the force constants", "known_error": "In our tests near 300 K, some in PBEsol, crystals that were too anharmonic for this method or had imaginary modes came out at 0.3 to 4 times the measured value."}, "notes": ["The crystal is taken as perfectly ordered, and any mixing of its elements on one kind of site, as in a solid solution, would usually lower the conductivity, and greatly if their masses differ widely.", "The forces are those of the antiferromagnetic state that was calculated, at 0 K. Heat that the spins carry is left out, and so is their scattering of phonons. That scattering would lower the lattice's part, above all where the spins are disordered. In our test at 300 K, MnF₂, MnO and MnTe, and NiO and Fe₂O₃ with a U, came out at 0.7 to 1.4 times their measured conductivities, but Cr₂O₃ at 3.4 times.", "Wavevectors q are in the reciprocal axes of the conventional cell.", "The vibrations are calculated without spin–orbit coupling, which can shift them with such heavy atoms.", "The remaining notes are on the crystal's structure and ground state.", "r²SCAN can choose the wrong magnetic order, or give one to a crystal that really has none."], "caution": "Some of these results are doubtful; see the notes after them.", "structure": {"cell": {"a": 4.3}, "sites": [["Tl", "1a", 0, 0, 0], ["Pd", "1b", 0.5, 0.5, 0.5], ["F", "3c", 0, 0.5, 0.5]], "relaxed_in": "r²SCAN", "starting_structure": "a calculated one from the Materials Project"}, "values": {"conductivity_W_per_m_K": null}, "ground_state": {"method": "r²SCAN", "program": "dft", "energy_above_hull_meV_per_atom": 0, "magnetic_order": "antiferromagnetic"}, "notes_on_the_results": {"notes": ["The conductivity isn't settled, since at 300 K the calculated widths of its phonons are on average 16.7% of their frequencies, counting none as over 100%, and we trust this perturbation theory only up to 8%. Without four-phonon scattering, whose calculated rates are unsure once they are so high, the mean width would be 6.0%. The fitted force constants give no imaginary phonon.", "The solution itself came to 0.99 W/(m K), as a mean over directions. That and the figures below may be far off, and count as no values. In our tests, crystals that were too anharmonic mostly came out at 0.4 to 0.9 times their measured conductivities, but CuI at 4 times. The force constants were fitted to the forces in 46 randomly displaced supercells, with Born charges found by perturbation theory with PBEsol+U, on the crystal as relaxed in that, with a U of 3.5 eV on Pd.", "The heat capacity is 2.40 MJ/(m³ K). In displacements as large as classical thermal motion's, the cubic forces are 24% of the harmonic ones. The strongest bonds set that figure, which says little of a loosely held atom. Over all the modes, most of which carry little heat, the phonons' widths are on average 16.7% of their frequencies, and would be 6.0% without four-phonon scattering. Four-phonon collisions make 46% of the scattering of those that carry the heat.", "Half of the heat is carried by phonons below 117 cm⁻¹, and nine tenths below 233, in a spectrum that reaches 471 and whose widest gap runs from 256 to 369. Half is carried by free paths of over 0.80 nm, in modes that hold 11% of the heat capacity. Half is carried by phonons that are faster than 2.1 km/s, and half by those that live longer than 0.40 ps. These medians follow whichever modes still carry the heat, so more scattering can raise them.", "By frequency, in steps of 50 cm⁻¹ from zero, the shares of the heat are 21, 23, 16, 23, 9, 0, 0, 3 and 5%. By branch, counted from the lowest at each wavevector, the first 6 carry 6, 5, 11, 9, 10 and 9%, and the other 9 together 50%.", "These are the 8 modes with the largest shares of the heat on this mesh of 2,197 wavevectors, each with its number of equivalent wavevectors, its frequency, speed and lifetime, and their joint share: branch 3 at q = (1/13, 0, 0), ×6, 25 cm⁻¹, 3.6 km/s, 9.3 ps, 4.6%; branch 3 at q = (1/13, 1/13, 0), ×12, 30 cm⁻¹, 2.9 km/s, 5.1 ps, 2.9%; branch 10 at q = (6/13, 5/13, 4/13), ×48, 175 cm⁻¹, 3.6 km/s, 0.67 ps, 1.6%; branch 1 at q = (1/13, 0, 0), ×6, 8 cm⁻¹, 1.3 km/s, 18 ps, 1.3%; branch 2 at q = (1/13, 0, 0), ×6, 8 cm⁻¹, 1.3 km/s, 18 ps, 1.3%; branch 1 at q = (1/13, 1/13, 0), ×12, 11 cm⁻¹, 1.3 km/s, 11 ps, 1.2%; branch 9 at q = (6/13, 5/13, 3/13), ×48, 152 cm⁻¹, 3.6 km/s, 0.43 ps, 1.0%; branch 9 at q = (6/13, 6/13, 3/13), ×24, 149 cm⁻¹, 4.2 km/s, 0.63 ps, 1.0%. The modes nearest Γ also stand for the longer waves that the mesh misses, so their shares, and those of the lowest frequencies, depend on the mesh. The four-phonon rates are sampled at random, so the lifetime and share of a mode that is scattered mostly that way can be far off.", "It would be 82% higher without four-phonon scattering, the same with one isotope of each element, and 2% lower by relaxation times, which treat every collision as resisting the flow. Tunnelling between modes gives 32% of it, or 0.32 W/(m K), which is left out of the shares of the heat above. Our own correction for the longest sound waves, which phono3py's mesh samples poorly, gives 3% of the conductivity. In grains of 100 nm, whose walls scatter every phonon, it is 0.97 W/(m K), or 98% as much. That includes 0.32 W/(m K) of tunnelling, which was calculated again with the walls' scattering added to the modes' widths. Of the heat in those grains, tunnelling aside, half is carried below 119 cm⁻¹ and nine tenths below 234, and the lowest three branches carry 20%. Tunnelling isn't calculated again for the mean values without four-phonon scattering and with one isotope of each element, but is held at 0.32 W/(m K).", "By the fitted force constants, the lowest optical mode at Γ is 43 cm⁻¹, with 44% of its kinetic energy on Tl, 32% on Pd and 24% on F; and the lowest mode of the waves that double the cell, at M, is 26 cm⁻¹, with 100% of its kinetic energy on Tl. Under 40 cm⁻¹ the fit can be off by tens of cm⁻¹, and can hide a weak instability. A mode can be low because its atoms are heavy, so these shares needn't show which atom is held most loosely.", "At 300 K its phonons are strongly damped. Heat then also shifts their frequencies, which is left out, and can change the value by a third or more.", "A separate calculation of its harmonic spectrum, by frozen waves, found no imaginary mode at its own wavevectors.", "The remaining notes are on the crystal's structure and ground state.", "Without a U, the gap in r²SCAN of a compound with moments on an open d shell can be several times too narrow."]}, "run_times": {"this_property": ["Drawing of randomly displaced supercells: 1 s on 4 vCPUs (AMD EPYC).", "r²SCAN single point, 50 runs (spin-polarised): from 8 s (30 atoms, 12 k-points) to 41 s (50 atoms, 16 k-points) on 16 vCPUs, summing to 17 min.", "PBEsol+U single point (10 atoms, 4×4×4 k-mesh, spin-polarised): 5 s on 4 vCPUs (Intel Xeon).", "PBEsol+U relaxation, 2 runs (10 atoms, spin-polarised): 10 s (6×6×6 k-mesh, 2 steps) and 11 s (4×4×4 k-mesh, 5 steps) on 4 vCPUs (Intel Xeon).", "PBEsol+U single point with band energies, 3 runs (10 atoms, 6×6×6 k-mesh, spin-polarised): from 8 s (bands at 6 k-points) to 21 s (bands at 32 k-points) on 4 vCPUs (Intel Xeon), summing to 41 s.", "PBEsol+U DFPT permittivity and Born charges with their ground state (10 atoms, 5×5×5 k-mesh, further k-points of its own for the field's response, spin-polarised): 18 s on 16 vCPUs (Intel Xeon).", "phono3py and FourPhonon, phonon Boltzmann transport with three-phonon scattering and randomly sampled four-phonon processes, after a fit of force constants to given forces (5 atoms, 2,197 three-phonon q-points): 1.7 min on 16 vCPUs (AMD EPYC).", "Together these used 5.2 vCPU-hours."]}}